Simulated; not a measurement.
{"material": "Ba(110) on Mo₂C(111) (ζ-Fe₂N structure)", "family": "metal films on conducting carbides and nitrides", "design": {"metal": "Ba(110)", "substrate": "Mo2C(111)"}, "interface": "Ba(110) on Mo₂C(111) (ζ-Fe₂N structure)", "metal_structure": "bcc", "model": "A clean film on a clean face, at 0 K. It is strained to a common cell with at least six of its atoms to a layer, and never to a smaller one or a multiple of that, even where the two lattices match, so it usually meets the face at many different sites. The work of adhesion is the work to part them, or twice the metal's surface energy if that is less. The contact angle follows from it by the Young–Dupré equation.", "method": "r²SCAN+rVV10 with PAW at 450 eV, in the DFT code. The learned potential PET-MAD searched for the face's reconstruction and the film's placing, and DFT relaxed the lowest that it found, with the ceramic's lower half held and the film's outer layers rigid. There is no dipole correction. Each material's crystal and surface energy, and an insulator's band edges, were calculated once beforehand, and aren't among this design's timed runs.", "check_against_measurements": {"summary": "The work of adhesion was compared with published wetting, mostly read at second hand (Samsonov 1980, Xiao 1996, Nicholas 1998, Frage 2002, and others). Nearly all is of liquid drops, whose works were divided by 0.78, the median ratio of the liquids' measured tensions to the calculated surface energies. Only six pairs on these crystals were scored, too few for a verdict. Changes between Ag, Cu, Co and Ni on TiN were 0.89 J/m² off, against 1.68 for predicting none. The one change of substrate was 2.7 J/m² off, against a single doubtful angle for Co on ZrN, so the least change is supported only for a change of metal. On TiN and TiC, Ag, Cu, Co and Sn came out 0.5 to 1.2 J/m² too high. Pairs that reacted in the laboratory or were disputed were left out, though some are allowed here, such as Co on TiC. The angle was not scored, and the height is unchecked. Those six are all on the rock salt structure. Two that were found later, Cu on Mo₂C and Ag on Ti₂SnC, were missed by 0.1 and 0.2 J/m². The second was calculated to wet fully, so its value is just twice silver's surface energy. The other structures are unchecked, as are films of Sb, Bi and compounds.", "properties": {"work of adhesion": {"bar": "missed, with an error in a change of 1.30 J/m² where at most 0.45 was allowed, on 4 independent changes where 8 were needed", "least_change_taken_as_resolved": "1.5 J/m²"}}}, "caution": "Some of these results are doubtful; see the notes after them.", "work_of_adhesion_J_per_m2": 0.8, "work_to_part_J_per_m2": 1.95, "work_to_part_before_sides_relax_J_per_m2": 2.18, "work_to_part_by_PET_MAD_J_per_m2": 1.58, "given_back_as_sides_relax_J_per_m2": {"film": 0.16, "ceramic": 0.07}, "contact_angle_degrees": 0, "metal_surface_energy_J_per_m2": 0.4, "ceramic_surface_energy_mean_of_both_faces_J_per_m2": 3.09, "first_layer_above_highest_ceramic_atom_angstrom": 1.82, "first_layer_to_nearest_ceramic_atom": {"Ba–Mo": {"least_angstrom": 2.85, "mean_angstrom": 3.15, "film_atoms": 8, "film_atoms_near_the_least": 4, "near_means_within_angstrom": 0.35}, "Ba–C": {"least_angstrom": 2.76, "mean_angstrom": 3.07, "film_atoms": 8, "film_atoms_near_the_least": 6, "near_means_within_angstrom": 0.35}}, "in_the_top_angstrom_of_a_cell_of_the_bare_face": "3 Mo and 2 C", "area_angstrom2": 146.9, "film_principal_strains": [0.0591, -0.0225], "angle_as_laid_between_film_shortest_in_plane_bond_and_face_shortest_repeat_degrees": 51.2, "k_mesh": [2, 2, 1], "crystals": ["Mo₂C is indexed in Pbcn, with a = 4.718 Å, b = 6.040 Å, c = 5.197 Å, as DFT relaxed it. It started from the Materials Project's entry mp-1552, which PET-MAD relaxed first."], "structure_relaxed_by_PET_MAD": {"cell_angstrom": [[-10.191, 6.978, 0.0], [-10.868, -6.978, 0.0], [0.0, 0.0, 32.095]], "elements": ["Mo", "Mo", "Mo", "Mo", "Mo", "Mo", "Mo", "Mo", "Mo", "C", "C", "C", "C", "C", "C", "Mo", "Mo", "Mo", "Mo", "Mo", "Mo", "C", "C", "C", "C", "C", "C", "Mo", "Mo", "Mo", "Mo", "Mo", "Mo", "Mo", "Mo", "Mo", "Mo", "Mo", "Mo", "Mo", "Mo", "Mo", "Mo", "Mo", "Mo", "C", "C", "C", "C", "C", "C", "Mo", "Mo", "Mo", "Mo", "Mo", "Mo", "C", "C", "C", "C", "C", "C", "Mo", "Mo", "Mo", "Mo", "Mo", "Mo", "Mo", "Mo", "Mo", "Mo", "Mo", "Mo", "Mo", "Mo", "Mo", "Mo", "Mo", "Mo", "C", "C", "C", "C", "C", "C", "Mo", "Mo", "Mo", "Mo", "Mo", "Mo", "C", "C", "C", "C", "C", "C", "Mo", "Mo", "Mo", "Mo", "Mo", "Mo", "Mo", "Mo", "Mo", "Ba", "Ba", "Ba", "Ba", "Ba", "Ba", "Ba", "Ba", "Ba", "Ba", "Ba", "Ba", "Ba", "Ba", "Ba", "Ba", "Ba", "Ba", "Ba", "Ba", "Ba", "Ba", "Ba", "Ba", "Ba", "Ba", "Ba", "Ba", "Ba", "Ba", "Ba", "Ba"], "positions_angstrom": [[-11.291, 0.836, 5.5], [-4.272, 0.836, 5.5], [-18.311, 0.836, 5.5], [-8.486, 0.463, 6.064], [-1.466, 0.463, 6.064], [-15.506, 0.463, 6.064], [-6.262, -1.49, 6.278], [-9.433, 5.487, 6.278], [-13.281, -1.49, 6.278], [-9.851, 2.102, 6.064], [-13.7, -4.876, 6.064], [-16.871, 2.102, 6.064], [-11.465, 5.328, 6.086], [-15.313, -1.649, 6.086], [-8.293, -1.649, 6.086], [-3.3, -1.716, 6.608], [-17.339, -1.716, 6.608], [-10.319, -1.716, 6.608], [-11.352, 3.382, 6.91], [-15.2, -3.595, 6.91], [-8.18, -3.595, 6.91], [-13.432, 3.217, 6.891], [-6.412, 3.217, 6.891], [-10.26, -3.76, 6.891], [-4.776, -0.235, 7.039], [-18.816, -0.235, 7.039], [-11.796, -0.235, 7.039], [-8.456, 3.144, 7.264], [-12.304, -3.834, 7.264], [-15.476, 3.144, 7.264], [-13.312, 1.204, 7.472], [-6.292, 1.204, 7.472], [-10.14, -5.774, 7.472], [-10.313, 0.91, 8.03], [-3.293, 0.91, 8.03], [-17.332, 0.91, 8.03], [-11.351, 6.031, 8.271], [-15.2, -0.946, 8.271], [-8.18, -0.946, 8.271], [-5.282, -1.238, 8.809], [-8.453, 5.739, 8.809], [-12.301, -1.238, 8.809], [-13.262, 3.809, 9.06], [-6.242, 3.809, 9.06], [-10.09, -3.168, 9.06], [-13.754, 0.193, 9.286], [-6.734, 0.193, 9.286], [-10.583, -6.784, 9.286], [-5.149, -3.296, 9.286], [-8.32, 3.682, 9.286], [-12.168, -3.296, 9.286], [-10.398, 3.549, 9.51], [-14.247, -3.429, 9.51], [-7.227, -3.429, 9.51], [-8.157, 1.659, 9.874], [-12.002, -5.319, 9.874], [-15.171, 1.657, 9.875], [-10.235, 1.522, 10.09], [-3.212, 1.512, 10.077], [-17.266, 1.514, 10.05], [-11.837, 4.974, 10.079], [-15.68, -2.006, 10.074], [-8.659, -1.992, 10.065], [-12.31, 1.383, 10.296], [-5.288, 1.381, 10.276], [-9.154, -5.595, 10.295], [-3.078, -0.554, 10.549], [-17.109, -0.544, 10.523], [-10.092, -0.543, 10.532], [-10.414, 6.162, 11.068], [-14.241, -0.828, 11.06], [-7.242, -0.797, 11.079], [-5.026, -2.712, 11.305], [-8.207, 4.268, 11.303], [-12.067, -2.718, 11.321], [-12.262, 3.944, 11.887], [-16.077, -3.022, 11.898], [-9.078, -3.031, 11.86], [-10.071, 1.979, 12.146], [-3.048, 1.982, 12.111], [-17.115, 2.027, 12.062], [-3.555, -1.585, 12.333], [-17.595, -1.566, 12.292], [-10.575, -1.578, 12.294], [-12.147, 1.921, 12.414], [-5.1, 1.942, 12.405], [-8.978, -5.043, 12.425], [-14.244, 1.79, 12.482], [-7.168, 1.799, 12.466], [-11.052, -5.201, 12.554], [-5.05, -0.085, 12.742], [-19.102, -0.108, 12.73], [-12.09, -0.127, 12.739], [-10.249, 6.791, 13.272], [-14.103, -0.139, 13.316], [-7.076, -0.111, 13.348], [-8.674, 3.129, 13.195], [-12.571, -3.841, 13.191], [-15.784, 3.103, 13.218], [-2.105, -0.384, 13.194], [-16.154, -0.308, 13.106], [-9.126, -0.371, 13.179], [-10.052, 4.683, 13.356], [-13.904, -2.24, 13.361], [-6.923, -2.228, 13.306], [-4.192, -2.628, 13.912], [-7.242, 4.392, 13.876], [-11.068, -2.664, 13.9], [-12.348, 2.538, 15.316], [-18.336, 2.554, 15.271], [-20.527, -0.892, 16.045], [-21.347, 5.863, 16.23], [-23.507, 2.083, 15.686], [-15.392, 5.951, 16.111], [-15.781, -1.231, 16.079], [-29.141, 1.83, 15.747], [-10.371, 2.154, 19.61], [-15.518, 2.22, 19.338], [-18.371, -1.38, 19.694], [-18.083, 5.686, 19.542], [-20.752, 2.231, 19.498], [-23.545, -1.257, 19.535], [-23.378, 5.587, 19.752], [-26.151, 2.169, 19.541], [-12.947, 2.137, 23.054], [-18.212, 2.137, 23.054], [-21.014, -1.352, 23.054], [-20.675, 5.626, 23.054], [-23.477, 2.137, 23.054], [-15.41, 5.626, 23.054], [-15.749, -1.352, 23.054], [-28.742, 2.137, 23.054], [-10.315, 2.137, 26.595], [-15.58, 2.137, 26.595], [-18.381, -1.352, 26.595], [-18.043, 5.626, 26.595], [-20.844, 2.137, 26.595], [-23.646, -1.352, 26.595], [-23.308, 5.626, 26.595], [-26.109, 2.137, 26.595]]}, "structure_relaxed_by_DFT": {"cell_angstrom": [[-10.191, 6.978, 0.0], [-10.868, -6.978, 0.0], [0.0, 0.0, 32.095]], "elements": ["Mo", "Mo", "Mo", "Mo", "Mo", "Mo", "Mo", "Mo", "Mo", "C", "C", "C", "C", "C", "C", "Mo", "Mo", "Mo", "Mo", "Mo", "Mo", "C", "C", "C", "C", "C", "C", "Mo", "Mo", "Mo", "Mo", "Mo", "Mo", "Mo", "Mo", "Mo", "Mo", "Mo", "Mo", "Mo", "Mo", "Mo", "Mo", "Mo", "Mo", "C", "C", "C", "C", "C", "C", "Mo", "Mo", "Mo", "Mo", "Mo", "Mo", "C", "C", "C", "C", "C", "C", "Mo", "Mo", "Mo", "Mo", "Mo", "Mo", "Mo", "Mo", "Mo", "Mo", "Mo", "Mo", "Mo", "Mo", "Mo", "Mo", "Mo", "Mo", "C", "C", "C", "C", "C", "C", "Mo", "Mo", "Mo", "Mo", "Mo", "Mo", "C", "C", "C", "C", "C", "C", "Mo", "Mo", "Mo", "Mo", "Mo", "Mo", "Mo", "Mo", "Mo", "Ba", "Ba", "Ba", "Ba", "Ba", "Ba", "Ba", "Ba", "Ba", "Ba", "Ba", "Ba", "Ba", "Ba", "Ba", "Ba", "Ba", "Ba", "Ba", "Ba", "Ba", "Ba", "Ba", "Ba", "Ba", "Ba", "Ba", "Ba", "Ba", "Ba", "Ba", "Ba"], "positions_angstrom": [[-11.291, 0.836, 5.5], [-4.272, 0.836, 5.5], [-18.311, 0.836, 5.5], [-8.486, 0.463, 6.064], [-1.466, 0.463, 6.064], [-15.506, 0.463, 6.064], [-6.262, -1.49, 6.278], [-9.433, 5.487, 6.278], [-13.281, -1.49, 6.278], [-9.851, 2.102, 6.064], [-13.7, -4.876, 6.064], [-16.871, 2.102, 6.064], [-11.465, 5.328, 6.086], [-15.313, -1.649, 6.086], [-8.293, -1.649, 6.086], [-3.3, -1.716, 6.608], [-17.339, -1.716, 6.608], [-10.319, -1.716, 6.608], [-11.352, 3.382, 6.91], [-15.2, -3.595, 6.91], [-8.18, -3.595, 6.91], [-13.432, 3.217, 6.891], [-6.412, 3.217, 6.891], [-10.26, -3.76, 6.891], [-4.776, -0.235, 7.039], [-18.816, -0.235, 7.039], [-11.796, -0.235, 7.039], [-8.456, 3.144, 7.264], [-12.304, -3.834, 7.264], [-15.476, 3.144, 7.264], [-13.312, 1.204, 7.472], [-6.292, 1.204, 7.472], [-10.14, -5.774, 7.472], [-10.313, 0.91, 8.03], [-3.293, 0.91, 8.03], [-17.332, 0.91, 8.03], [-11.351, 6.031, 8.271], [-15.2, -0.946, 8.271], [-8.18, -0.946, 8.271], [-5.282, -1.238, 8.809], [-8.453, 5.739, 8.809], [-12.301, -1.238, 8.809], [-13.262, 3.809, 9.06], [-6.242, 3.809, 9.06], [-10.09, -3.168, 9.06], [-13.754, 0.193, 9.286], [-6.734, 0.193, 9.286], [-10.583, -6.784, 9.286], [-5.149, -3.296, 9.286], [-8.32, 3.682, 9.286], [-12.168, -3.296, 9.286], [-10.398, 3.549, 9.51], [-14.247, -3.429, 9.51], [-7.227, -3.429, 9.51], [-8.158, 1.657, 9.876], [-11.998, -5.321, 9.863], [-15.16, 1.657, 9.868], [-10.234, 1.528, 10.089], [-3.22, 1.511, 10.047], [-17.26, 1.515, 10.037], [-11.853, 4.964, 10.086], [-15.69, -2.014, 10.079], [-8.674, -1.999, 10.074], [-12.318, 1.39, 10.335], [-5.312, 1.4, 10.303], [-9.16, -5.581, 10.299], [-3.093, -0.556, 10.558], [-17.13, -0.553, 10.518], [-10.114, -0.551, 10.55], [-10.397, 6.149, 11.067], [-14.228, -0.827, 11.071], [-7.232, -0.81, 11.085], [-5.044, -2.692, 11.304], [-8.22, 4.277, 11.311], [-12.077, -2.691, 11.314], [-12.293, 3.975, 11.885], [-16.107, -3.0, 11.885], [-9.113, -3.006, 11.856], [-10.072, 2.016, 12.141], [-3.065, 2.02, 12.052], [-17.124, 2.041, 12.035], [-3.598, -1.587, 12.385], [-17.624, -1.577, 12.318], [-10.591, -1.575, 12.353], [-12.143, 1.95, 12.437], [-5.09, 1.965, 12.445], [-8.976, -5.028, 12.424], [-14.243, 1.833, 12.52], [-7.155, 1.832, 12.509], [-11.058, -5.166, 12.559], [-5.064, -0.076, 12.736], [-19.115, -0.097, 12.732], [-12.094, -0.103, 12.758], [-10.275, 6.806, 13.24], [-14.121, -0.106, 13.312], [-7.091, -0.083, 13.376], [-8.671, 3.147, 13.265], [-12.604, -3.858, 13.22], [-15.822, 3.109, 13.263], [-2.125, -0.301, 13.095], [-16.173, -0.257, 13.0], [-9.131, -0.321, 13.172], [-10.076, 4.677, 13.287], [-13.927, -2.226, 13.295], [-6.982, -2.227, 13.24], [-4.224, -2.658, 13.964], [-7.264, 4.427, 13.939], [-11.142, -2.695, 13.923], [-12.164, 2.537, 15.323], [-18.251, 2.451, 15.238], [-21.007, -0.406, 15.985], [-21.008, 5.758, 16.335], [-24.321, 2.328, 15.494], [-15.812, 6.096, 16.066], [-15.443, -0.56, 15.984], [-29.331, 2.062, 15.864], [-10.45, 2.229, 19.564], [-15.593, 2.381, 19.307], [-18.384, -1.264, 19.37], [-18.12, 5.851, 19.654], [-20.895, 2.35, 19.398], [-23.701, -1.201, 19.401], [-23.416, 5.803, 19.724], [-26.157, 2.305, 19.496], [-12.99, 2.232, 22.993], [-18.255, 2.232, 22.993], [-21.056, -1.256, 22.993], [-20.718, 5.721, 22.993], [-23.52, 2.232, 22.993], [-15.453, 5.721, 22.993], [-15.792, -1.256, 22.993], [-28.784, 2.232, 22.993], [-10.358, 2.232, 26.535], [-15.622, 2.232, 26.535], [-18.424, -1.257, 26.535], [-18.086, 5.721, 26.535], [-20.887, 2.232, 26.535], [-23.689, -1.257, 26.535], [-23.35, 5.721, 26.535], [-26.152, 2.232, 26.535]]}, "work_of_adhesion_is_capped": "The calculated work to part is larger than the metal's own work of cohesion, so the work of adhesion is the latter. The work to part is the interface's, and a margin of under about 0.1 J/m² doesn't settle which would break first.", "notes_on_the_results": {"warnings": ["The first layer's atoms have moved sideways against one another by 0.6 Å in rms, so that layer has turned or rearranged under the rest of the film, and the results are for that structure. In PET-MAD this placing takes 1.58 J/m² to part, against a median of 1.57 for all 16."]}, "run_times": ["search of a film's placings with PET-MAD (140 atoms): 169 s on 16 vCPUs (AMD EPYC).", "r²SCAN+rVV10 relaxation of a slab, 5 runs (32 to 140 atoms): 18 to 873 s each on 16 vCPUs (AMD EPYC, Intel Xeon)."]}